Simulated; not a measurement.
{"formula": "KAgZrTeSeS", "space_group": "P2_1/m", "property": "relaxed structure and formation energy", "method": {"name": "r²SCAN+rVV10", "program": "dft"}, "notes": ["A learned potential took the relaxation's first steps, and DFT finished it. No distortion of lower symmetry was looked for, except any that an order of spins or orbitals brings, so the crystal may be unstable against one.", "The values with spin–orbit coupling rest on a further run, with no atom moved. All the others leave it out.", "The hull is built from a list of measured and predicted phases of these elements, in the same method. Most of those were relaxed by a learned potential and then loosely by DFT, which in a few left the potential's cell as it was.", "In our tests the cohesive energies of 22 transition metals missed by 0.4 eV per atom on average, and a compound carries its elements' errors in proportion.", "Our list of phases has no other structure of this formula, so none was compared.", "r²SCAN+rVV10 puts Cu's and Ag's filled d levels too high, so such a compound's gap is typically 0.6 to 1.1 eV too narrow, and can close."], "structure": {"cell": {"a": 8.338, "b": 4.005, "c": 9.989, "beta": 110.73}, "sites": [["K", "2e", 0.2169, 0.25, 0.2038], ["Ag", "2e", 0.4209, 0.25, 0.8975], ["Zr", "2e", 0.8252, 0.25, 0.345], ["Te", "2e", 0.4174, 0.25, 0.6249], ["Se", "2e", 0.7751, 0.25, 0.0665], ["S", "2e", 0.9656, 0.25, 0.6275]], "relaxed_in": "r²SCAN+rVV10", "before_relaxation": {"source": "a calculated one from the Open Quantum Materials Database", "space_group": "P2_1/m", "cell": {"a": 8.47, "b": 4.031, "c": 10.129, "beta": 110.92}, "sites": [["K", "2e", 0.2193, 0.25, 0.2042], ["Ag", "2e", 0.4206, 0.25, 0.8937], ["Zr", "2e", 0.8264, 0.25, 0.3456], ["Te", "2e", 0.4137, 0.25, 0.6214], ["Se", "2e", 0.7731, 0.25, 0.0678], ["S", "2e", 0.9669, 0.25, 0.6273]]}}, "values": {"formation_energy_eV_per_atom": -1.219, "energy_above_hull_meV_per_atom": 7, "cohesive_energy_eV_per_atom": 4.28, "band_gap_eV": 0.74, "gap_is_direct": false, "least_direct_gap_eV": 0.81, "density_g_per_cm3": 5.08, "volume_Å3_per_atom": 26.0, "magnetic_order": "none", "formation_energy_with_spin_orbit_eV_per_atom": -1.217, "band_gap_with_spin_orbit_eV": 0.69, "least_direct_gap_with_spin_orbit_eV": 0.76, "dimensions_of_bonding": 3, "is_polar": false, "nearest_neighbours_Å": {"Zr–S": 2.61, "Zr–Se": 2.66, "Ag–Se": 2.69, "Ag–Te": 2.71, "K–S": 3.31}, "neighbours": {"K": "2 S at 3.31 Å, 3 Se (2 at 3.38 and 1 at 3.45 Å) and 3 Te (2 at 3.54 and 1 at 3.94 Å)", "Ag": "3 Se (2 at 2.69 and 1 at 2.84 Å), 1 Te at 2.71 Å, 2 Ag at 2.83 Å and 2 Zr at 3.25 Å [AgSe₃Te tetrahedron, angles 96 to 118°]", "Zr": "3 S (2 at 2.61 and 1 at 2.64 Å), 1 Se at 2.66 Å, 2 Te at 2.94 Å and 2 Ag at 3.25 Å [ZrS₃SeTe₂ octahedron, angles 82 to 104°]", "Te": "1 Ag at 2.71 Å, 2 Zr at 2.94 Å and 3 K (2 at 3.54 and 1 at 3.94 Å)", "Se": "1 Zr at 2.66 Å, 3 Ag (2 at 2.69 and 1 at 2.84 Å) and 3 K (2 at 3.38 and 1 at 3.45 Å)", "S": "3 Zr (2 at 2.61 and 1 at 2.64 Å) and 2 K at 3.31 Å"}, "shortest_distances_of_other_pairs_Å": {"Zr–Zr": 3.96, "K–Zr": 3.99, "K–Ag": 3.99}, "lowest_mixture_of_other_formulas": [{"formula": "KAg3Te2", "space_group": "C2/m", "share_of_atoms": 0.312, "formation_energy_eV_per_atom": -0.436, "structure_is_from": "the Materials Project"}, {"formula": "KZr2S4", "space_group": "Pmmn", "share_of_atoms": 0.292, "formation_energy_eV_per_atom": -1.856, "structure_is_by_analogy": true}, {"formula": "ZrSe2", "space_group": "P-3m1", "share_of_atoms": 0.156, "formation_energy_eV_per_atom": -1.57, "structure_is_from": "the Materials Project"}, {"formula": "K2ZrSe3", "space_group": "C2/m", "share_of_atoms": 0.125, "formation_energy_eV_per_atom": -1.59, "structure_is_by_analogy": true}, {"formula": "KAgZrTe3", "space_group": "P2_1/m", "share_of_atoms": 0.062, "formation_energy_eV_per_atom": -0.947, "structure_is_from": "Alexandria"}, {"formula": "K2Te3", "space_group": "Pnma", "share_of_atoms": 0.052, "formation_energy_eV_per_atom": -0.858, "structure_is_from": "the Materials Project"}], "energy_above_that_mixture_meV_per_atom": 7}, "notes_on_the_results": {"notes": ["Through its 1 Te and 3 Se, Ag shares edges with 2 Ag and 2 Zr, and corners with 2 Ag (Ag–Se–Ag 96°) and 1 Zr. Through its 2 Te, 1 Se and 3 S, Zr shares edges with 2 Ag and 4 Zr, and a corner with 1 Ag. That count leaves out K.", "The formation energy is relative to bcc K, fcc Ag, ω-Zr (lower in r²SCAN+rVV10 than its usual form), trigonal Te, trigonal Se and orthorhombic S₈.", "No moments survive from a start with parallel spins.", "The band gap is indirect, from Γ to the zone-boundary point k = (0, 0, 0.5). The least direct gap lies at the zone-boundary point k = (0, 0, 0.5). Here k is in the reciprocal axes of the conventional cell."], "on_the_method": {"known_error": "On compounds with a large volume per atom in our tests, it missed measured formation enthalpies by 0.06 eV per atom and volumes by 1.7% on average. Its competing phases and elements may have used any of our builds. Put on one zero, their energies agreed within 0.13 meV per atom in nine of ten, but about one magnetic run in fifty ended in another state."}}, "run_times": {"relaxation_and_ground_state": ["The learned potential PET-MAD, first guess at the structure, which DFT may not use (12 atoms): 14 s on 4 vCPUs (AMD EPYC).", "r²SCAN+rVV10 single point, 2 runs (12 atoms): 15 s (36 k-points) and 28 s (32 k-points, spin-polarised) on 4 vCPUs (Intel Xeon).", "r²SCAN+rVV10 single point, 2 runs (12 atoms): 10 s (120 k-points) and 15 s (144 k-points) on 16 vCPUs (Intel Xeon).", "r²SCAN+rVV10 relaxation (12 atoms, 60 k-points, 7 steps): 22 s on 16 vCPUs (Intel Xeon).", "r²SCAN+rVV10 single point with band energies, 2 runs (12 atoms, 72 k-points): 13 s (bands at 21 k-points) and 25 s (bands at 142 k-points) on 16 vCPUs (Intel Xeon).", "r²SCAN+rVV10+SOC single point with band energies (12 atoms, 36 k-points, bands at 13 k-points): 10 s on 16 vCPUs (AMD EPYC).", "Together these used 29 vCPU-minutes."]}}